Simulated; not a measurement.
{"formula": "Fe3Se4", "space_group": "C2/m", "property": "Bader charges", "method": {"name": "r²SCAN, with Bader's analysis of the density", "program": "our DFT code", "known_error": "In our tests on over 100 crystals, our DFT code's and VASP's mean charges of an element differed by 0.01 e in the median, and by about 0.3 e at most, in perchlorates, where our DFT code's match a calculation with all the electrons."}, "notes": ["Sites are numbered by element in the order of the structure's list, and are given only where an element's atoms differ by 0.05 e or more.", "A Bader charge is not an oxidation state: in a salt it's usually smaller, and in an alloy it also counts how the atoms share the space.", "Our own script averages the atoms' charges, and gives any maximum of the density on a bond between two like atoms of a non-metal or metalloid to those atoms.", "Electrons between the atoms, as in an electride, count as an atom's unless the density has a maximum there.", "The remaining notes are on the crystal's structure and ground state.", "A real form can lie above another if it is made at high pressure or temperature. DFT can also misrank two forms, as r²SCAN puts rutile above anatase, and hcp Co above bcc.", "Without a U, r²SCAN can turn an insulating sulfide or selenide with moments into a metal, as r²SCAN did GaV₄S₈ in our tests, though most such metals had no gap in HSE06 either.", "r²SCAN can give a metal moments that are too large, or that the real one lacks, and can choose the wrong order."], "caution": "The crystal's structure or ground state is in some doubt; see the notes after the results.", "values": {"mean_charges_e": {"Fe": 0.86, "Se": -0.64}, "charges_of_unlike_sites_e": {"Fe1": 0.97, "Fe2": 0.8, "Se1": -0.62, "Se2": -0.67}, "mean_basin_volumes_Å3": {"Fe": 11.2, "Se": 26.9}}, "structure": {"cell": {"a": 15.115, "b": 3.329, "c": 7.09, "beta": 127.7}, "sites": [["Fe", "2a", 0, 0, 0], ["Fe", "4i", 0.2359, 0, 0.3343], ["Se", "4i", 0.1156, 0, 0.4638], ["Se", "4i", 0.3733, 0, -0.0035]], "relaxed_in": "r²SCAN", "starting_structure": "a measured one from the Crystallography Open Database"}, "ground_state": {"method": "r²SCAN", "program": "our DFT code", "energy_above_hull_meV_per_atom": 85, "magnetic_order": "antiferromagnetic", "kind_of_order_is_decided_in_this_method": false}, "notes_on_the_results": {"notes": ["The remaining notes are on the crystal's structure and ground state.", "The crystal's relaxation moved far from the starting structure.", "Its volume ends 14% larger and its cell's a ends 19% longer than in the measured structure from which it began, which is beyond the usual error.", "Another structure of this formula, one built by analogy with a form of Co₃Se₄, in space group Fd-3m, lies 28 meV per atom below the crystal.", "Another structure of this formula, a measured one (COD 1527086) in space group C2/m too but with its atoms arranged differently, lies 11 meV per atom above the crystal.", "The magnetic order is undecided, since the lowest states are too close to rank with confidence."]}, "run_times": {"this_property": ["Our DFT code, r²SCAN single point with Bader charges (14 atoms, 384 k-points, spin-polarised): 1.8 min on 16 vCPUs (Intel Xeon)."]}}